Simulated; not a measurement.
{"formula": "C8H12CdN6S4", "space_group": "P2_1/c", "property": "band gap", "method": {"name": "HSE06, without phonons or spin–orbit coupling, but for the values that name the coupling", "program": "dft", "known_error": "In our tests on crystals other than halides to which it gave 4 to 6 eV, HSE06 missed 14 measured band gaps by 0.4 eV on average, nearly always too narrow, and 28 edges of absorption by as much, either way."}, "notes": ["HSE06's band edges were sought on its k-mesh, at points where the ground state's bands lie at or near their edges, and where its own levels pointed to a narrower gap. So a place that symmetry doesn't fix is usually taken from those bands, and is only rough.", "Coordinates of k are in the reciprocal axes of the conventional cell."], "structure": {"cell": {"a": 6.069, "b": 10.457, "c": 11.751, "beta": 99.11}, "sites": [["Cd", "2a", 0, 0, 0], ["C", "4e", 0.0638, 0.1445, 0.2654], ["C", "4e", 0.4045, 0.0157, 0.6042], ["C", "4e", 0.4547, 0.0988, 0.8866], ["C", "4e", 0.4761, 0.6241, 0.9454], ["N", "4e", 0.0534, 0.1013, 0.3567], ["N", "4e", 0.2773, 0.068, 0.9036], ["N", "4e", 0.3038, 0.5708, 0.0092], ["H", "4e", 0.1883, 0.5183, 0.9519], ["H", "4e", 0.2214, 0.6434, 0.0438], ["H", "4e", 0.2714, 0.0524, 0.6471], ["H", "4e", 0.3936, 0.6856, 0.8769], ["H", "4e", 0.409, 0.1809, 0.4941], ["H", "4e", 0.4823, 0.0414, 0.3346], ["S", "4e", 0.0827, 0.207, 0.14], ["S", "4e", 0.3038, 0.647, 0.643]], "relaxed_in": "r²SCAN+rVV10", "starting_structure": "a measured one from the Crystallography Open Database"}, "values": {"band_gap_eV": 4.86, "gap_type": "indirect, but nearly direct", "valence_top_at": "zone-boundary point k = (0.5, 0, 0)", "conduction_bottom_at": "near k = (0.06, 0, −0.43)", "least_direct_gap_eV": 4.87, "least_direct_gap_at": "Γ", "band_gap_with_spin_orbit_eV": 4.86}, "ground_state": {"method": "r²SCAN+rVV10", "program": "dft", "energy_above_hull_meV_per_atom": 185, "band_gap_eV": 4.08, "magnetic_order": "none"}, "notes_on_the_results": {"notes": ["Spin–orbit coupling doesn't change the gap in r²SCAN on this structure, and so is taken not to change HSE06's."]}, "run_times": {"this_property": ["HSE06 single point with band energies (62 atoms, 12 k-points, bands at 7 k-points): 31 s on 32 vCPUs (AMD EPYC).", "r²SCAN single point, 2 runs (62 atoms): 9 s (16 k-points) and 17 s (54 k-points) on 16 vCPUs (AMD EPYC).", "r²SCAN single point with band energies, 3 runs (62 atoms, 16 k-points): from 14 s (bands at 11 k-points) to 31 s (bands at 51 k-points) on 16 vCPUs (AMD EPYC), summing to 63 s.", "r²SCAN+SOC single point with band energies (62 atoms, 16 k-points, with a search for the band edges over many further k-points): 36 s on 16 vCPUs (AMD EPYC).", "Together these used 50 vCPU-minutes.", "Of these, the runs added for a study of the band edges with spin–orbit coupling (methods run: r²SCAN, r²SCAN+SOC) used 33 vCPU-minutes.", "A calculation may also rest on runs that weren't added for it."]}}